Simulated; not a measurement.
{"material": "amorphous SiO₂/largely crystalline HfO₂ with an oxide layer of 50% Al and 50% Tm", "family": "dipole layers between amorphous silica and largely crystalline hafnia", "design": {"dopant": "Tm", "codopant": "Al", "share": 50}, "added_cations_1e14_per_cm2": {"Al": 3.63, "Tm": 3.63}, "method": "Learned potentials made this structure. NEP89 quenched the two films, and PET-MAD relaxed them, and then, with every mass set to 25 u, melted the middle of the stack at 5000 K, held it at 3200 K for 4.5 ps, cooled it to 1400 K in 9 ps and then to 100 K, and relaxed it. r²SCAN in our DFT code at 500 eV (PAW, Γ point, dipole correction) then relaxed it for up to 12 steps, towards 0.12 eV/Å. Atoms tagged 0 stayed where the potentials put them, and those tagged 2 moved as one body. The undoped stacks' and crystalline oxides' values were calculated beforehand in our DFT code, with the same PAW files. A threshold shift is the vacuum step of a blank, which is the same stack with a layer of HfO₂, less this stack's. The learned potential is poor for open 4f shells, so it melted Lu in place of Tm, and only the DFT relaxation tells the two apart. There Tm is trivalent, with its 4f electrons held in the core, so their levels are left out of the gap.", "check_against_measurements": "This method missed its check: for six elements, differences between mean shifts were 0.32 V off, where 0.25 was allowed and predicting no change gives 0.44. That supports a large change's direction, and not its size. The other quantities are unchecked. Measured with Al alone, in other stacks: +40 mV for each 10¹⁴/cm² (Suarez-Segovia et al., IEEE Electron Device Letters), and +0.12 V for 0.56 nm of its oxide (Zheng et al., IEEE Transactions on Electron Devices, 2022). No measured shift was compared for Tm.", "limits": "There is no silicon channel, gate metal or fixed charge, and the layer was put at the interface by hand. The potentials have no explicit long-range electrostatics. PET-MAD's energies favour large dipoles more than r²SCAN's do, so it probably exaggerates differences between layers. The slab's free faces can set its gap. The melt's height is fixed by an assumed volume for each oxide, which the added thickness mostly repeats.", "note": "This is one small glass. Its step scatters from glass to glass by 0.6 to 1.2 V, depending on the layer, so only the mean of many is a prediction. A state's shares are as our DFT code divides it among the atoms, and another division would give other shares.", "caution": "Some of these results are doubtful; see the notes after them.", "zero_of_the_shifts": "The blank only adds HfO₂ to HfO₂, which should shift nothing, yet its vacuum step lies 0.26 ± 0.05 V from that of the stack with no layer, for an unknown cause. So the zero of these shifts is unsure by about that much, and those from the blank were mostly more negative than the measured ones. This layer's mean shift is negative from the blank and positive from the stack with no layer, so the calculation doesn't show which way it moves a threshold.", "threshold_shift_of_all_cells_V": {"mean": -0.088, "standard_error": 0.086, "cells": 127, "mean_from_the_stack_with_no_layer": 0.173}, "r2SCAN": {"vacuum_step_hafnia_less_silica_eV": -2.586, "slab_gap_eV": 3.788, "highest_filled_state_shares": {"Si": 0.03, "O": 0.95, "Hf": 0.0, "Al": 0.01, "Tm": 0.01}, "lowest_empty_state_shares": {"Si": 0.0, "O": 0.4, "Hf": 0.6, "Al": 0.0, "Tm": 0.0}, "threshold_shift_V": 0.564, "largest_force_left_eV_per_angstrom": 0.093, "dopants": {"Al": {"effective_coordination_number": 4.21, "oxygen_bond_angstrom": 1.787, "share_of_its_oxygens_on_Si": 0.33, "share_of_its_oxygens_on_Hf": 0.67}, "Tm": {"effective_coordination_number": 5.25, "oxygen_bond_angstrom": 2.189, "share_of_its_oxygens_on_Si": 0.53, "share_of_its_oxygens_on_Hf": 0.47}}, "Si_O_Si_bridges": 40, "oxygens_on_one_Si": 16, "O_O_bonds": 0}, "structure_from_the_learned_potentials": {"cell_angstrom": [10.5, 10.5, 29.0], "elements": "Si O Si O Si O Si Si O O O Si O Si O O O Si O O O O Si O Si O O O O Si O O O O O O Si Si Si Si Si O O O O O Si O O O O O O O O O Si O O O Si Si O O O Si O Si O O Si Si O O Hf Hf O O Hf O Hf O O O O Hf Hf O Hf O Hf O O Hf O O O O O Hf O Hf O O O O Hf O O O O Hf O O Hf O O Hf Hf O O Hf O Hf Hf O Hf O O O Hf O O O Hf O O O O O O Hf Hf O O Al Al O O O O Tm Tm O O O Tm Al O Al O Tm O O", "tags": "01010000111111011111110110011001001011101000011110000010000101001101001012122112212112211222111221112121111122121111221112221212122122122212122211111111111111111111", "positions_angstrom": [[3.743, 9.258, 7.407], [4.845, 4.432, 10.507], [0.996, 9.025, 6.565], [4.874, 1.89, 11.213], [5.669, 6.847, 7.573], [3.729, 0.395, 7.62], [1.188, 6.043, 6.246], [9.689, 3.949, 6.015], [7.572, 5.665, 13.961], [3.53, 9.713, 14.663], [7.363, 1.359, 12.266], [8.721, 1.163, 9.442], [1.292, 7.697, 10.459], [1.592, 4.242, 11.071], [6.398, 7.084, 8.998], [0.74, 5.05, 16.932], [5.415, 6.226, 12.357], [5.859, 8.339, 19.032], [0.408, 4.61, 10.0], [8.837, 10.346, 10.304], [2.231, 2.822, 16.683], [0.844, 3.711, 12.418], [3.985, 4.706, 6.367], [9.996, 1.068, 12.325], [5.854, 2.078, 12.502], [5.349, 4.508, 5.442], [6.988, 3.467, 7.275], [8.879, 2.483, 10.454], [1.87, 0.241, 12.836], [10.188, 5.199, 8.68], [9.614, 4.097, 7.642], [6.024, 9.371, 13.019], [8.946, 6.193, 8.965], [3.477, 3.138, 6.606], [2.475, 5.493, 11.601], [4.702, 2.614, 8.688], [5.961, 4.923, 11.559], [8.247, 4.3, 14.364], [4.211, 2.986, 10.185], [4.295, 1.884, 7.303], [8.817, 2.178, 12.04], [2.595, 9.152, 6.258], [4.532, 5.652, 7.618], [8.241, 4.316, 5.309], [0.747, 9.041, 8.176], [2.598, 3.116, 10.383], [0.845, 7.693, 12.021], [7.876, 7.704, 11.121], [10.436, 9.073, 12.17], [8.18, 1.117, 6.271], [0.695, 7.567, 5.899], [9.844, 1.242, 8.28], [0.072, 10.287, 6.077], [0.232, 5.026, 5.428], [1.406, 10.297, 10.35], [2.716, 5.594, 5.842], [6.854, 4.629, 6.124], [5.634, 1.477, 6.491], [7.288, 1.22, 8.682], [6.128, 3.679, 12.618], [9.772, 1.103, 6.629], [0.644, 0.036, 11.777], [5.046, 8.304, 7.07], [3.22, 8.6, 8.8], [7.3, 5.228, 10.73], [7.678, 6.618, 9.945], [6.85, 6.189, 6.634], [1.706, 8.919, 9.459], [0.929, 5.877, 7.857], [10.278, 2.436, 5.831], [2.145, 9.54, 13.876], [7.044, 1.832, 7.186], [7.231, 7.767, 19.671], [3.137, 2.908, 21.678], [0.811, 1.61, 17.369], [1.888, 6.4, 23.264], [5.991, 4.654, 23.688], [10.077, 0.888, 16.024], [2.694, 10.208, 19.493], [0.741, 4.65, 23.691], [1.888, 2.902, 23.264], [1.932, 1.624, 19.234], [8.386, 2.901, 21.679], [7.12, 4.474, 19.258], [9.777, 4.862, 14.863], [9.8, 8.15, 22.16], [7.138, 2.902, 23.265], [5.623, 9.993, 15.969], [3.477, 2.975, 19.507], [0.744, 8.15, 23.685], [4.55, 8.154, 22.16], [5.665, 9.904, 21.875], [4.351, 4.817, 20.046], [6.433, 4.075, 17.222], [3.812, 9.866, 17.904], [0.743, 1.152, 23.687], [8.385, 6.405, 21.678], [1.143, 10.112, 18.04], [3.045, 6.779, 17.442], [0.293, 8.263, 18.337], [3.184, 4.656, 23.636], [9.644, 9.467, 15.646], [0.414, 6.398, 21.875], [10.112, 3.002, 18.227], [2.062, 4.622, 19.139], [4.687, 7.306, 14.819], [8.333, 9.799, 19.554], [9.619, 4.517, 20.071], [0.416, 2.902, 21.874], [3.134, 9.901, 21.677], [9.059, 9.422, 17.744], [9.801, 4.65, 22.161], [6.35, 9.916, 19.04], [7.439, 3.575, 15.568], [2.728, 4.764, 16.412], [10.207, 7.591, 16.422], [8.435, 1.156, 23.636], [1.887, 9.9, 23.262], [3.121, 6.419, 19.483], [5.673, 7.696, 17.588], [4.563, 8.01, 19.962], [9.801, 1.153, 22.161], [5.992, 1.152, 23.69], [7.136, 6.403, 23.263], [8.473, 2.831, 19.471], [3.185, 8.152, 23.635], [8.32, 6.075, 19.38], [3.185, 1.154, 23.63], [9.697, 8.403, 20.045], [8.432, 4.653, 23.633], [4.55, 4.654, 22.161], [8.213, 5.618, 17.306], [8.436, 8.153, 23.636], [8.385, 9.904, 21.679], [4.24, 8.387, 16.413], [5.664, 2.903, 21.876], [3.135, 6.403, 21.678], [5.993, 8.155, 23.687], [10.265, 6.341, 18.748], [0.412, 9.901, 21.875], [8.373, 8.93, 14.262], [4.553, 1.152, 22.159], [7.139, 9.903, 23.265], [5.664, 6.404, 21.873], [2.244, 8.142, 12.906], [9.769, 5.876, 16.401], [5.214, 10.302, 14.257], [0.183, 6.483, 12.781], [4.782, 2.839, 18.014], [9.257, 1.035, 19.99], [4.765, 4.815, 16.447], [6.597, 7.435, 13.813], [5.482, 0.841, 17.702], [5.235, 1.476, 13.838], [4.297, 1.099, 20.015], [8.761, 3.328, 13.15], [3.484, 6.342, 13.179], [0.368, 4.625, 18.638], [7.256, 2.138, 18.056], [0.603, 4.97, 13.601], [1.952, 8.157, 19.587], [8.048, 9.547, 12.073], [0.98, 9.294, 14.913], [2.176, 5.209, 14.539]]}, "structure_after_r2SCAN": {"cell_angstrom": [10.5, 10.5, 29.0], "elements": "Si O Si O Si O Si Si O O O Si O Si O O O Si O O O O Si O Si O O O O Si O O O O O O Si Si Si Si Si O O O O O Si O O O O O O O O O Si O O O Si Si O O O Si O Si O O Si Si O O Hf Hf O O Hf O Hf O O O O Hf Hf O Hf O Hf O O Hf O O O O O Hf O Hf O O O O Hf O O O O Hf O O Hf O O Hf Hf O O Hf O Hf Hf O Hf O O O Hf O O O Hf O O O O O O Hf Hf O O Al Al O O O O Tm Tm O O O Tm Al O Al O Tm O O", "tags": "01010000111111011111110110011001001011101000011110000010000101001101001012122112212112211222111221112121111122121111221112221212122122122212122211111111111111111111", "positions_angstrom": [[3.743, 9.258, 7.407], [4.786, 4.249, 10.588], [0.996, 9.025, 6.565], [4.873, 1.689, 11.182], [5.669, 6.847, 7.573], [3.729, 0.395, 7.62], [1.188, 6.043, 6.246], [9.689, 3.949, 6.015], [7.695, 5.341, 14.084], [3.767, 9.398, 14.568], [7.437, 1.125, 12.195], [8.722, 1.045, 9.405], [1.283, 7.552, 10.349], [1.591, 4.095, 10.973], [6.398, 7.084, 8.998], [1.076, 4.518, 16.762], [5.599, 5.977, 12.25], [6.243, 7.79, 18.842], [0.385, 4.532, 9.972], [8.806, 10.164, 10.17], [2.588, 2.337, 16.493], [0.913, 3.509, 12.327], [3.985, 4.706, 6.367], [10.035, 0.804, 12.291], [5.925, 1.832, 12.426], [5.349, 4.508, 5.442], [6.988, 3.467, 7.275], [8.95, 2.315, 10.451], [1.959, 0.04, 12.941], [10.188, 5.199, 8.68], [9.614, 4.097, 7.642], [6.231, 9.15, 12.935], [8.946, 6.193, 8.965], [3.477, 3.138, 6.606], [2.465, 5.363, 11.476], [4.702, 2.614, 8.688], [6.062, 4.657, 11.456], [8.447, 3.99, 14.364], [4.187, 2.813, 10.191], [4.295, 1.884, 7.303], [8.887, 1.951, 12.002], [2.595, 9.152, 6.258], [4.532, 5.652, 7.618], [8.241, 4.316, 5.309], [0.747, 9.041, 8.176], [2.573, 2.94, 10.314], [0.996, 7.481, 11.943], [7.877, 7.44, 11.232], [10.584, 8.865, 12.164], [8.18, 1.117, 6.271], [0.695, 7.567, 5.899], [9.844, 1.242, 8.28], [0.072, 10.287, 6.077], [0.232, 5.026, 5.428], [1.498, 10.176, 10.399], [2.716, 5.594, 5.842], [6.854, 4.629, 6.124], [5.634, 1.477, 6.491], [7.288, 1.22, 8.682], [6.271, 3.423, 12.508], [9.772, 1.103, 6.629], [0.775, -0.153, 11.839], [5.046, 8.304, 7.07], [3.22, 8.6, 8.8], [7.308, 5.008, 10.519], [7.651, 6.502, 9.921], [6.85, 6.189, 6.634], [1.713, 8.839, 9.438], [0.929, 5.877, 7.857], [10.278, 2.436, 5.831], [2.376, 9.234, 13.8], [7.044, 1.832, 7.186], [7.609, 7.211, 19.481], [3.546, 2.344, 21.51], [1.206, 1.091, 17.188], [2.298, 5.835, 23.097], [6.401, 4.09, 23.521], [10.455, 0.386, 15.87], [3.049, 9.685, 19.355], [1.151, 4.086, 23.523], [2.298, 2.338, 23.097], [2.304, 1.109, 19.073], [8.796, 2.337, 21.511], [7.518, 3.926, 19.184], [9.996, 4.535, 14.783], [10.21, 7.586, 21.993], [7.548, 2.338, 23.097], [5.902, 9.575, 15.832], [3.841, 2.453, 19.345], [1.153, 7.586, 23.517], [4.96, 7.59, 21.992], [6.075, 9.339, 21.707], [4.734, 4.274, 19.88], [6.727, 3.606, 17.17], [4.171, 9.343, 17.805], [1.153, 0.588, 23.52], [8.795, 5.841, 21.51], [1.524, 9.583, 17.9], [3.305, 6.338, 17.278], [0.691, 7.739, 18.171], [3.594, 4.091, 23.469], [9.938, 8.985, 15.522], [0.824, 5.834, 21.707], [10.501, 2.466, 18.048], [2.445, 4.103, 18.966], [4.921, 6.956, 14.629], [8.709, 9.244, 19.401], [10.045, 3.96, 19.915], [0.826, 2.338, 21.706], [3.544, 9.337, 21.509], [9.445, 8.936, 17.611], [10.21, 4.086, 21.994], [6.731, 9.362, 18.895], [7.71, 3.126, 15.52], [3.035, 4.293, 16.212], [10.531, 7.102, 16.297], [8.845, 0.591, 23.468], [2.297, 9.336, 23.094], [3.497, 5.897, 19.305], [6.01, 7.214, 17.379], [4.973, 7.427, 19.794], [10.211, 0.588, 21.993], [6.402, 0.588, 23.522], [7.546, 5.839, 23.096], [8.884, 2.269, 19.301], [3.595, 7.588, 23.467], [8.718, 5.527, 19.267], [3.594, 0.59, 23.462], [10.076, 7.84, 19.88], [8.842, 4.089, 23.465], [4.96, 4.089, 21.994], [8.531, 5.121, 17.227], [8.846, 7.589, 23.469], [8.794, 9.34, 21.511], [4.532, 7.93, 16.262], [6.074, 2.338, 21.708], [3.545, 5.838, 21.51], [6.403, 7.591, 23.52], [10.632, 5.796, 18.557], [0.822, 9.337, 21.707], [8.614, 8.603, 14.162], [4.962, 0.588, 21.991], [7.548, 9.338, 23.098], [6.074, 5.84, 21.706], [2.469, 7.958, 12.687], [10.09, 5.412, 16.361], [5.419, 10.027, 14.18], [0.363, 6.318, 12.812], [5.138, 2.316, 17.861], [9.661, 0.477, 19.84], [5.063, 4.397, 16.444], [6.873, 7.145, 13.577], [5.842, 0.325, 17.607], [5.356, 1.215, 13.781], [4.68, 0.568, 19.85], [8.871, 3.089, 13.095], [3.652, 6.103, 13.004], [0.753, 4.083, 18.473], [7.623, 1.598, 17.95], [0.799, 4.753, 13.527], [2.328, 7.616, 19.471], [8.209, 9.393, 12.014], [1.299, 8.754, 14.85], [2.435, 4.882, 14.385]]}, "notes_on_the_results": {"known_limit": "Where our DFT code holds a lanthanide's 4f shell in the core, it uses pslibrary's PAW files with an added f projector. That projector was set by agreement with VASP, so a repeat in VASP isn't wholly independent. "}, "run_times": ["melt and quench of 2 cells with the learned potential PET-MAD, 64 runs (164 atoms): 3,037 to 5,929 s each on 4 vCPUs (AMD EPYC, Intel Xeon).", "r²SCAN relaxation in our DFT code, 127 runs (164 atoms): 94 to 840 s each on 16 vCPUs (AMD EPYC, Intel Xeon).", "HSE06 single point in our DFT code, 4 runs (164 atoms): 530 to 1,198 s each on 16 vCPUs (AMD EPYC, Intel Xeon)."]}